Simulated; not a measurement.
{"material": "amorphous Al₆₅Ta₂₈Hf₇ oxide", "family": "amorphous high-κ oxides", "design": {"base": "Al", "second": "Hf", "second_percent": 7, "third": "Ta", "third_percent": 28, "fourth": null, "fourth_percent": 0, "nitrogen": 0}, "nominal_atomic_percent": {"Al": 23.09, "Hf": 2.49, "O": 64.48, "Ta": 9.95}, "method": "One cell of this glass, which learned potentials quenched from the melt and DFT then relaxed. One cell's values scatter about the glass's. Springs kept the hot anions from pairing. So fast a quench leaves more disorder than a real glass has, and the composition may really crystallise or unmix. VASP then calculated the cells in r²SCAN+rVV10 at one k-point, without spin. A cell counts as relaxed if no force is over 0.15 eV/Å. A learned potential proposes how the ions follow a strain or a field, and directions in which it slides are pinned. That can leave one cell's modulus a fifth too high. The moduli are Voigt's averages, an upper bound. Neighbours are counted within 1.32 times the cation's usual distance to its three nearest anions, and their means are over the cations. The mean bond length averages each kind of bond's median. The formation energy is from the elements' crystals and molecules, whose runs had their own cutoff and k-meshes, with no correction. The electrons' responses are plain r²SCAN's. The spectrum is of independent electrons on a finer mesh, with the empty bands raised by HSE06's shift. Tauc's line is fitted where α is 30,000 to 200,000 per cm, and no gap is given where it ends well below the cells' lowest transitions. The index is at 633 nm, from ε∞ in a finite field, with that spectrum's dispersion.", "check_against_measurements": {"summary": "Against measurements on dense films and bulk glasses of oxides and oxynitrides, this method's mean error, and its root-mean-square error in a change, were: density 1% low and 5% (45 cases); Young's modulus 18% low and 21% (29 cases); index 1% high and 3% (34 cases); dielectric constant κ 3% low and 37% (76 cases); Tauc gap 13% low and 23% (31 cases, and 1 with no value). Over amorphous materials of all sorts, they were 1% high and 2% for 50 bond lengths, and 1% high and 13% for 53 coordination numbers. No formation energy or thermal conductivity was compared.", "properties": {"density": {"bar": "met", "least_change_taken_as_resolved": "12%"}, "Young's modulus": {"bar": "missed, with an error in a change of 21% (23% among films), against a bar of 11% and 64% for predicting no change", "least_change_taken_as_resolved": "26%"}, "refractive index": {"bar": "missed, with an error in a change of 4.1% among films, against a bar of 3.5% and 19% for predicting no change", "least_change_taken_as_resolved": "7%"}, "dielectric constant κ": {"bar": "missed, with an error in a change of 37% (45% among films), against a bar of 15% and 90% for predicting no change", "least_change_taken_as_resolved": "57%"}, "Tauc gap": {"bar": "missed, with an error in a change of 23%, against a bar of 9% and 39% for predicting no change", "least_change_taken_as_resolved": "26%"}, "mean bond length": {"bar": "missed, with an error in a change of 2.7% among films, against a bar of 2% and 22% for predicting no change", "least_change_taken_as_resolved": "4%"}, "mean coordination number": {"bar": "missed, with an error in a change of 13% (15% among films), against a bar of 10% and 69% for predicting no change", "least_change_taken_as_resolved": "17%"}}}, "atoms_in_the_cell": {"Al": 22, "Hf": 3, "O": 64, "Ta": 10}, "density_g_per_cm3": 5.755, "youngs_modulus_gpa": 141.54, "mean_coordination": 5.143, "mean_bond_length_angstrom": 1.892, "formation_energy_ev_per_atom": -3.213, "bulk_modulus_gpa": 122.485, "shear_modulus_gpa": 54.13, "failures": [], "structure_from_the_learned_potential": {"cubic_cell_side_angstrom": 10.511, "positions_angstrom": {"Al": [[0.854, 1.414, 0.39], [3.244, 10.207, 7.521], [9.694, 4.891, 9.541], [0.299, 9.996, 7.085], [9.567, 7.465, 8.257], [9.6, 3.948, 1.527], [5.356, 0.543, 9.676], [9.788, 9.619, 4.196], [8.817, 1.533, 5.89], [6.957, 6.086, 7.263], [2.371, 7.761, 8.348], [4.191, 2.654, 7.528], [9.288, 4.72, 6.541], [0.515, 7.221, 5.764], [1.188, 6.479, 0.076], [1.311, 7.492, 2.797], [5.778, 8.393, 8.281], [2.916, 4.769, 1.776], [8.188, 0.037, 8.855], [3.529, 9.456, 4.183], [2.959, 1.851, 2.577], [1.831, 0.898, 5.222]], "Hf": [[4.544, 5.359, 9.853], [8.692, 1.182, 2.279], [9.549, 9.055, 0.585]], "O": [[2.039, 5.901, 2.871], [2.634, 3.473, 7.608], [7.208, 2.107, 5.447], [6.7, 7.004, 3.98], [5.921, 4.402, 3.208], [0.704, 6.991, 8.963], [7.723, 8.241, 0.956], [7.259, 1.569, 8.515], [5.321, 6.709, 0.705], [4.17, 1.03, 8.361], [4.263, 7.851, 4.979], [2.538, 0.528, 3.614], [4.36, 10.082, 0.285], [2.687, 8.699, 2.611], [7.595, 4.364, 7.748], [0.536, 10.188, 5.295], [9.219, 0.984, 4.232], [2.507, 1.204, 1.014], [10.213, 4.371, 3.171], [10.197, 8.325, 6.824], [6.492, 9.785, 9.071], [6.247, 6.711, 8.908], [4.097, 8.722, 8.014], [0.871, 10.131, 0.254], [8.234, 5.743, 1.83], [6.755, 1.316, 2.847], [8.76, 6.398, 9.661], [5.501, 5.599, 6.377], [2.209, 3.433, 2.651], [9.207, 0.381, 7.288], [0.284, 7.905, 4.136], [9.11, 8.978, 9.086], [10.449, 4.558, 8.032], [8.66, 0.382, 0.211], [7.985, 3.216, 2.067], [8.713, 6.388, 7.079], [4.537, 2.242, 5.856], [1.453, 2.678, 5.009], [0.168, 4.992, 0.469], [2.595, 8.063, 10.242], [6.081, 10.358, 6.007], [10.31, 2.235, 1.525], [0.719, 2.228, 9.378], [5.132, 3.683, 8.643], [3.189, 10.267, 5.77], [9.678, 9.849, 2.438], [6.497, 4.567, 0.107], [0.465, 7.609, 1.267], [4.344, 3.959, 1.126], [2.682, 5.536, 0.216], [4.614, 2.137, 3.054], [1.405, 1.109, 7.024], [0.28, 5.449, 5.563], [5.219, 9.888, 3.793], [2.103, 7.326, 6.525], [8.127, 9.107, 4.615], [8.759, 3.526, 10.108], [5.965, 1.934, 0.167], [9.755, 2.921, 6.445], [3.559, 6.226, 8.21], [6.554, 7.919, 6.748], [1.72, 9.473, 8.1], [8.191, 4.792, 5.104], [2.954, 5.069, 5.127]], "Ta": [[3.798, 6.333, 6.136], [5.727, 1.279, 4.766], [2.69, 9.553, 0.818], [7.438, 5.383, 3.563], [7.175, 6.584, 0.388], [5.966, 2.941, 1.853], [7.072, 3.279, 9.179], [1.252, 4.348, 4.213], [6.375, 8.713, 4.978], [0.908, 2.846, 7.669]]}}, "structure_relaxed_by_dft": {"cubic_cell_side_angstrom": 10.456, "positions_angstrom": {"Al": [[0.805, 1.394, 0.407], [3.228, 10.193, 7.46], [9.642, 4.926, 9.506], [0.322, 9.958, 7.041], [9.512, 7.454, 8.205], [9.515, 3.981, 1.48], [5.34, 0.537, 9.656], [9.75, 9.599, 4.173], [8.775, 1.533, 5.876], [6.922, 6.025, 7.201], [2.376, 7.737, 8.272], [4.178, 2.653, 7.504], [9.244, 4.682, 6.56], [0.49, 7.191, 5.73], [1.202, 6.499, 0.041], [1.274, 7.449, 2.781], [5.761, 8.367, 8.183], [2.825, 4.733, 1.729], [8.174, 0.064, 8.824], [3.541, 9.346, 4.125], [2.911, 1.852, 2.531], [1.874, 0.882, 5.159]], "Hf": [[4.516, 5.348, 9.8], [8.63, 1.196, 2.28], [9.464, 8.986, 0.596]], "O": [[1.966, 5.843, 2.853], [2.641, 3.5, 7.627], [7.14, 2.046, 5.504], [6.914, 6.864, 3.944], [5.947, 4.425, 3.198], [0.703, 6.961, 8.871], [7.612, 8.26, 0.989], [7.284, 1.588, 8.469], [5.243, 6.692, 0.713], [4.17, 1.035, 8.337], [4.273, 7.726, 4.891], [2.539, 0.489, 3.536], [4.352, 10.015, 0.307], [2.669, 8.603, 2.596], [7.6, 4.36, 7.771], [0.56, 10.154, 5.261], [9.177, 1.011, 4.217], [2.49, 1.216, 0.957], [9.96, 4.46, 3.203], [10.135, 8.311, 6.773], [6.473, 9.748, 9.001], [6.209, 6.687, 8.857], [4.075, 8.694, 7.952], [0.842, 10.068, 0.275], [8.257, 5.722, 1.714], [6.701, 1.341, 2.893], [8.718, 6.438, 9.62], [5.448, 5.486, 6.363], [2.085, 3.403, 2.582], [9.207, 0.411, 7.267], [0.25, 7.871, 4.107], [9.073, 8.961, 9.038], [10.407, 4.533, 8.021], [8.625, 0.406, 0.219], [7.932, 3.251, 2.148], [8.681, 6.362, 7.042], [4.465, 2.207, 5.835], [1.422, 2.637, 4.917], [0.207, 5.001, 0.467], [2.566, 8.019, 10.174], [6.012, 10.206, 5.966], [10.241, 2.262, 1.543], [0.663, 2.162, 9.325], [5.132, 3.672, 8.608], [3.219, 10.176, 5.694], [9.636, 9.822, 2.422], [6.432, 4.548, 0.165], [0.446, 7.581, 1.251], [4.269, 3.932, 1.132], [2.665, 5.527, 0.186], [4.543, 2.155, 3.056], [1.527, 1.119, 6.97], [0.25, 5.422, 5.542], [5.236, 9.765, 3.712], [2.101, 7.299, 6.442], [8.109, 9.096, 4.599], [8.724, 3.57, 10.139], [5.966, 1.936, 0.181], [9.744, 2.903, 6.412], [3.524, 6.203, 8.145], [6.514, 7.813, 6.669], [1.717, 9.44, 8.058], [8.09, 4.661, 5.202], [2.872, 4.982, 5.082]], "Ta": [[3.768, 6.245, 6.084], [5.68, 1.211, 4.778], [2.667, 9.51, 0.823], [7.628, 5.178, 3.523], [7.108, 6.59, 0.4], [5.887, 2.974, 1.89], [7.039, 3.264, 9.188], [1.186, 4.324, 4.176], [6.378, 8.558, 4.864], [0.921, 2.828, 7.649]]}}, "run_times": ["melt and quench on the learned potential PET-MAD-S 1.6 (with VASP's single points, to correct its pressure), 6 runs (99 to 101 atoms): 6,914 to 9,198 s each on 4 vCPUs (AMD EPYC).", "r²SCAN+rVV10 relaxation in VASP, 6 runs (99 to 101 atoms): 324 to 535 s each on 16 vCPUs (AMD EPYC, Intel Xeon).", "r²SCAN response to a field in VASP, 4 runs (99 to 101 atoms): 931 to 2,385 s each on 16 vCPUs (AMD EPYC, Intel Xeon).", "r²SCAN+rVV10 force constants in VASP, 4 runs (99 to 101 atoms): 547 to 1,205 s each on 16 vCPUs (AMD EPYC, Intel Xeon).", "r²SCAN+rVV10 elastic constants in VASP, 6 runs (99 to 101 atoms): 655 to 1,349 s each on 16 vCPUs (AMD EPYC, Intel Xeon).", "HSE06 levels in VASP, 4 runs (99 to 101 atoms): 144 to 292 s each on 16 vCPUs (AMD EPYC).", "r²SCAN optical spectrum in VASP, 4 runs (99 to 101 atoms): 625 to 1,012 s each on 16 vCPUs (AMD EPYC)."]}